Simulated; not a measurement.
{"formula": "BiScTeO6", "space_group": "P-31c", "property": "Seebeck coefficient against doping and temperature", "of": {"carriers": "electrons"}, "method": {"name": "Boltzmann equation at a constant relaxation time, on HSE06's bands with spin–orbit coupling, as our own script fitted them to its levels and r²SCAN's", "program": "The DFT code and BoltzTraP2 26.3.1", "known_error": "In our only tests with gaps over 1 eV in r²SCAN, on three oxides and TiCoSb, whose gaps reach 2.2 eV, it fell short of all 14 measured coefficients, typically by a third. Our checks add no k-points between the lines that a note describes, so a value can occasionally be off by several times what they show, above all where many bands cross near an edge, as in a supercell."}, "notes": ["Each mass is that of one parabolic band with as many electrons and the same conductivity or Seebeck coefficient.", "The values without an axis are for grains of all orientations side by side.", "While one sign of carrier conducts, the coefficient depends on how the relaxation time changes with energy, and not on its length. The second set of values has scattering in proportion to the density of states, which in doped crystals missed measurements by more, nearly always falling short, and sometimes had the wrong sign.", "Doping only moves the Fermi level in the static crystal's bands, which is crude at 10²¹ per cm³. Phonon drag and polarons are left out, and whether the crystal can be so doped or so heated isn't calculated.", "The remaining notes are on the crystal's structure and ground state.", "With spin–orbit coupling a gap in r²SCAN is usually too narrow, so it needn't be nearer the real one than the gap without."], "structure": {"cell": {"a": 5.357, "c": 9.79}, "sites": [["Bi", "2b", 0, 0, 0], ["Sc", "2c", "1/3", "2/3", 0.25], ["Te", "2d", "2/3", "1/3", 0.25], ["O", "12i", 0.0244, 0.3778, 0.6401]], "relaxed_in": "r²SCAN", "starting_structure": "a calculated one from the Alexandria database"}, "values": {"net_doping_per_cm3": [1e+18, 1e+19, 1e+20, 1e+21], "seebeck_coefficient_microvolt_per_K": {"300 K": [-418, -229, -104, -62], "600 K": [-565, -371, -209, -99], "900 K": [-660, -463, -278, -122]}, "seebeck_coefficient_with_scattering_by_density_of_states_microvolt_per_K": {"300 K": [-361, -172, -18, 13], "600 K": [-456, -260, -83, 9], "900 K": [-534, -336, -148, -15]}, "seebeck_coefficient_by_axis_microvolt_per_K": {"a": {"300 K": [-418, -228, -102, -63], "600 K": [-563, -369, -207, -99], "900 K": [-658, -461, -276, -120]}, "c": {"300 K": [-420, -231, -108, -61], "600 K": [-570, -376, -213, -100], "900 K": [-665, -468, -282, -126]}}, "conductivity_over_relaxation_time_1e18_per_ohm_m_s": {"300 K": [0.05, 0.49, 4.3, 27], "600 K": [0.04, 0.39, 3.5, 23], "900 K": [0.029, 0.29, 2.7, 19]}, "conductivity_over_relaxation_time_by_axis_1e18_per_ohm_m_s": {"a": {"300 K": [0.052, 0.51, 4.4, 28], "600 K": [0.041, 0.41, 3.6, 23], "900 K": [0.029, 0.29, 2.7, 19]}, "c": {"300 K": [0.045, 0.45, 4.0, 27], "600 K": [0.037, 0.37, 3.4, 23], "900 K": [0.028, 0.27, 2.6, 19]}}, "fermi_level_above_the_conduction_band_bottom_eV": {"300 K": [-0.06, 0.01, 0.12, 0.28], "600 K": [-0.19, -0.07, 0.07, 0.26], "900 K": [-0.37, -0.19, 0.0, 0.22]}, "conductivity_mass_in_electron_masses": {"300 K": [0.57, 0.58, 0.66, 1.0], "600 K": [0.71, 0.71, 0.8, 1.2], "900 K": [0.98, 0.98, 1.1, 1.5]}, "seebeck_mass_in_electron_masses": {"300 K": [0.56, 0.57, 0.81, 2.1], "600 K": [0.87, 0.9, 1.1, 1.8], "900 K": [1.2, 1.2, 1.3, 1.5]}, "highest_power_factor_over_relaxation_time_1e10_W_per_m_K2_s": {"300 K": 11, "600 K": 25, "900 K": 31}, "doping_at_that_power_factor_per_cm3": {"300 K": 8e+20, "600 K": 6e+20, "900 K": 6e+20}, "seebeck_coefficient_at_that_power_factor_microvolt_per_K": {"300 K": -68, "600 K": -122, "900 K": -160}, "with_a_coefficient_of_at_least_100_microvolt_per_K": {"highest_power_factor_over_relaxation_time_1e10_W_per_m_K2_s": {"300 K": 5.2}, "doping_at_that_power_factor_per_cm3": {"300 K": 1e+20}, "seebeck_coefficient_at_that_power_factor_microvolt_per_K": {"300 K": -100}}, "gap_of_these_bands_eV": 3.1}, "ground_state": {"method": "r²SCAN", "program": "dft", "energy_above_hull_meV_per_atom": 24, "magnetic_order": "none"}, "notes_on_the_results": {"notes": ["The bands are r²SCAN's, corrected by a fit to HSE06's own levels at 36 k-points. Near the edges the fit misses a point that is left out of it by about 2 meV, on average.", "The bands have a gap of 3.10 eV, against a gap of 2.34 eV in r²SCAN with spin–orbit coupling.", "Within 0.3 eV of their bottom, the conduction bands have minima at Γ (one valley), at a point near k = (0.33, 0.33, 0.44) (2 valleys, 0.15 eV higher) and at M (3 valleys, 0.25 eV higher). Here k is in the reciprocal axes of the conventional cell. Valleys with a barrier of under 15 meV between them count as one. Where two bands cross, the interpolation can make the crossing look like a valley.", "The sums count the calculated bands' states within 1.2 eV of the band edges, with BoltzTraP2's limit on the Fermi function's argument (fd._FD_XMAX) set to 60. For the second set, our script finds the mean squared velocity at each energy in bins of 0.005 meV, on up to eight randomly shifted k-meshes.", "BoltzTraP2 interpolated the bands from 207 k-points that symmetry leaves distinct, and misses further points near the edges by about 1 meV. The crystal's lattice planes lie up to 9.8 Å apart, so each k-point near a band edge was put on a line of 16 across the zone, at right angles to those planes. As a check, the sums were repeated with lines of half as many, and with a Fourier series that is smoother from one line to the next, each time with other random shifts. That changes the given tables of Seebeck coefficients and conductivities by 2% or less, with a coefficient's size taken as at least 86 μV/K and at most 500.", "The highest power factor is sought among the dopings of 10¹⁷ to 10²¹ per cm³ that give the coefficient the carriers' own sign, and leave the Fermi level within 0.5 eV of the gap. At 300 K its coefficient is under 100 μV/K in size, so the carriers' own conduction of heat would leave a poor thermoelectric.", "The remaining notes are on the crystal's structure and ground state.", "Without spin–orbit coupling, a wide gap in r²SCAN of an oxide of Bi is typically within about 10% of the measured edge of absorption."]}, "run_times": {"this_property": ["r²SCAN+SOC single point with band energies, 5 runs (18 atoms, 48 k-points): from 10 s (bands at 3 k-points) to 26 s (bands at 28 k-points) on 16 vCPUs, summing to 71 s.", "Gaussian-process model of a hybrid's correction to the bands, 3 runs: 1 s each on 4 vCPUs (AMD EPYC), summing to 3 s.", "HSE06+SOC single point with band energies, 3 runs (18 atoms, 18 k-points, light settings): from 90 s (bands at 9 k-points) to 4.9 min (bands at 12 k-points) on 16 vCPUs, summing to 9.3 min.", "r²SCAN+SOC single point with band energies, 2 runs (18 atoms, 48 k-points, bands at 73 k-points): 23 to 24 s each on 16 vCPUs (AMD EPYC).", "BoltzTraP2, band interpolation and Boltzmann transport, 3 runs (18 atoms, 5 bands): from 8 s to 10 s (both of those: 207 irreducible k-points) on 4 vCPUs (AMD EPYC), summing to 26 s.", "BoltzTraP2, band interpolation and search for valleys (18 atoms, 5 bands, 67 irreducible k-points): 2 s on 4 vCPUs (AMD EPYC).", "Together these used 3.0 vCPU-hours."]}}